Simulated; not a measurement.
{"formula": "CaNiSnO(PO4)2", "space_group": "Pnma", "property": "effective masses", "method": {"name": "r²SCAN+U without spin–orbit coupling or phonons, as the bare bands' conductivity masses, averaged over each edge's carriers at 300 K", "program": "The DFT code and BoltzTraP2 26.3.1"}, "notes": ["A carrier's mass is the harmonic mean over directions.", "The distance to the next band is the least at one k-point, among the states within 0.1 eV of the edge.", "The moments are held in their order, which a real crystal may have lost at 300 K. Another order, even of nearly the same energy, can halve or double a heavy mass.", "Values are capped at 50 mₑ. A heavier mass is only rough, and the interpolation's noise can make it far too light.", "These masses can depend strongly on the U, and with the same U two codes differed by a quarter in one of our tests. Real carriers in such a crystal may hop as small polarons, which are left out.", "The remaining notes are on the crystal's structure and ground state.", "In our tests on oxides of divalent Mn or Ni, the gap in r²SCAN with a U was mostly too narrow, by up to 1.8 eV.", "r²SCAN+U can choose the wrong magnetic order, or give one to a crystal that really has none."], "caution": "Some of these results are doubtful; see the notes after them.", "values": {"electron_mass_mₑ": 0.59, "electron_masses_by_direction_mₑ": {"along b": 0.48, "along a": 0.64, "along c": 0.7}, "electron_density_of_states_mass_mₑ": 0.58, "effective_density_of_conduction_states_at_300_K_per_cm3": 1.1e+19, "conduction_bottom_at": "Γ", "distance_to_the_next_conduction_band_of_its_spin_eV": 0.37, "hole_mass_mₑ": 7.9, "hole_masses_by_direction_mₑ": {"along b": 3.3, "along a": 17, "along c": "over 50"}, "hole_density_of_states_mass_mₑ": 9.7, "effective_density_of_valence_states_at_300_K_per_cm3": 7.6e+20, "valence_top_at": "Γ", "distance_to_the_next_valence_band_of_its_spin_eV": 0.0}, "structure": {"cell": {"a": 14.222, "b": 6.545, "c": 7.563}, "sites": [["Ca", "4c", 0.2079, 0.25, 0.0877], ["Ni", "4a", 0, 0, 0], ["Sn", "4c", 0.1194, 0.25, 0.6516], ["P", "4c", 0.313, 0.25, 0.6188], ["P", "4c", 0.4316, 0.25, 0.1449], ["O", "4c", 0.0015, 0.25, 0.5076], ["O", "4c", 0.0636, 0.25, 0.8851], ["O", "4c", 0.2328, 0.25, 0.4726], ["O", "4c", 0.2517, 0.25, 0.7899], ["O", "4c", 0.4814, 0.25, 0.3223], ["O", "8d", 0.1294, 0.5553, 0.1098], ["O", "8d", 0.1365, 0.5662, 0.6272]], "relaxed_in": "r²SCAN+U (U = 2.4 eV on Ni)", "starting_structure": "a calculated one from the Materials Project"}, "ground_state": {"method": "r²SCAN+U", "program": "dft", "energy_above_hull_meV_per_atom": 30, "magnetic_order": "antiferromagnetic"}, "notes_on_the_results": {"notes": ["Holes, whose edge lies at Γ: 3.31 mₑ along b, 17.4 along a and 53 along c, with a harmonic mean of 7.94. Their density-of-states mass, with all bands and valleys, is 9.68 mₑ. At the edge's own wavevector, the next band of its spin lies 0.06 eV lower. Among the states within 0.1 eV of the edge, that vertical distance falls to zero."], "on_the_method": {"known_error": "We have no test on magnets or on bands as narrow as its holes', whose masses depend strongly on the functional and the U, and whose real carriers often hop as small polarons."}}, "run_times": {"this_property": ["r²SCAN+U single point with band energies, 9 runs (56 atoms, 60 k-points, spin-polarised): from 57 s (bands at 1 k-point) to 12 min (bands at 160 k-points) on 16 vCPUs, summing to 38 min.", "BoltzTraP2, band interpolation and Boltzmann transport (56 atoms, 12 bands, 463 irreducible k-points): 15 s on 4 vCPUs (AMD EPYC).", "Together these used 10 vCPU-hours."]}}